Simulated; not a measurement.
{"reaction": "BMe3(NMe3) → BMe3 + NMe3", "what": "Loss of NMe3 from trimethyl(trimethylamine)boron as a neutral molecule, in the gas", "ligands": {"Me": "methyl", "NMe3": "trimethylamine"}, "about": "Each species is calculated as one uncharged molecule in vacuum, in its lowest form found, whatever its form in a real solid, liquid or vapour. Molecules are chosen to fill series, and some have never been made.", "series": ["Loss of NMe3 from MMe3(NMe3) as a neutral molecule, in the gas", "Loss of L from BMe3L as a neutral molecule, in the gas", "Loss of NMe3 from B(NMe3)Z3 as a neutral molecule, in the gas"], "method": {"program": "The DFT code, in Gaussian basis sets, with all electrons and scalar relativity (X2C).", "structures": "Shapes, conformers and spins were searched with the learned potential OrbMol-v2. The lowest few of each spin were then relaxed in PBE0-D3(BJ), which also gave the harmonic vibrations. That used x2c-TZVPPall on C and H, and the energies' basis on other atoms.", "energies": "Single points on those structures, each with a search for lower electronic states, in x2c-TZVPPall (quadruple zeta from K on) with added diffuse functions, and with no counterpoise correction. Open shells are unrestricted, and so is a singlet where that lowers it. Each species has the spin that is lowest in ωB97M-V, which is the main method. ωB97M(2) is a double hybrid.", "CCSD(T)": "On restricted Hartree–Fock orbitals, in x2c-TZVPPall, plus MP2's change on going to x2c-QZVPPall with added diffuse functions. Hf to Hg instead have cc-pwCVTZ-PP and cc-pwCVQZ-PP, with core potentials. The valence is correlated, with any shells just under it, and the rest is frozen. It isn't extrapolated to a complete basis.", "thermal_terms": "An ideal gas at 1 bar, of rigid rotors with PBE0-D3(BJ)'s unscaled harmonic vibrations. The entropy of modes under about 100 cm⁻¹ is damped by Grimme's formula. Only one conformer counts, so entropies and free energies of floppy molecules are rough. All the methods share these terms, and the spin–orbit shift.", "charges_and_bond_orders": "Intrinsic charges and spin populations come from the DFT code's own form of intrinsic atomic orbitals, and bond orders are Wiberg–Mayer indices in similar orbitals.", "spin_orbit_coupling": "Only degenerate radicals' first-order lowering is counted, from their PBE0 orbitals, or for a free atom from the DFT code's built-in PBE atom."}, "check_against_measurements": "On 25 measured binding enthalpies of neutral ligands (mostly CO on transition metals, and amines and ethers on group 13), ωB97M-V is off by a mean of 13 kJ/mol (12%), and misses the marks that were set beforehand. Its changes between like molecules are 52% off, and 23 of the 27 clear ones have the right sign. The other methods' mean errors are PBE0-D3(BJ) 14% (a miss), r²SCAN-D4 17% (a miss), ωB97M(2) 27% (a miss), CCSD(T) 9.9% on 18. CCSD(T)'s leaves out 2 cases with a free Cu atom or opposed spins, withheld by a rule made after this check showed that such values can be far off.", "check_of_the_search": "Of 139 random reactions that were searched again, with 2.5 times the effort and other random starts, 0 of 263 species and 2 of 32 saddles came out over 4 kJ/mol lower. The largest fall in a barrier was 41 kJ/mol (13%). The reaction enthalpies moved by a mean of 0.1 kJ/mol (0.04%). That leaves out 1 whose repeat hadn't ended.", "products_less_reactants": {"enthalpy_at_298_K_kJ_per_mol": {"ωB97M-V": 70.2, "PBE0-D3(BJ)": 66.4, "r²SCAN-D4": 63.8, "ωB97M(2)": 75.8, "CCSD(T)": 80.1}, "agreement": "The 5 values agree on its sign. They span 16 kJ/mol, or 23% of ωB97M-V's.", "its_parts_kJ_per_mol": {"ωB97M-V electronic energy": 83.9, "spin–orbit shift": 0.0, "PBE0-D3(BJ) zero-point energy": -19.6, "heating to 298 K": 5.8}, "PBE0-D3(BJ)_entropy_at_298_K_J_per_mol_K": 204, "ωB97M-V_Gibbs_energy_at_1_bar_kJ_per_mol": {"298 K": 9, "500 K": -30, "700 K": -67}, "D3(BJ)_dispersion's_part_of_PBE0's_value_kJ_per_mol": 24.6}, "the_broken_bond_in_PBE0-D3(BJ)": {"ligand": "NMe3", "distances_Å": {"B–N": 1.724}, "bond_order": 0.63, "relaxed_force_constant_N_per_m": 111, "ligand's_intrinsic_charge_e": 0.44, "ligand's_Bader_charge_e": 0.08, "electronic_energy_to_part_the_unrelaxed_fragments_kJ_per_mol": 178, "their_relaxation_afterwards_kJ_per_mol": {"the rest": -91, "the ligand": -7}}, "ceilings_on_the_rate": {"method": "A rough ceiling, as no path was searched: the equilibrium constant, times the rate at which the two products would rejoin if every collision of hard spheres 5 Å across did so, and at most kT/h. A barrier to rejoining, a change of spin or the need to line up makes the real rate lower, perhaps by powers of ten. It's the forward rate alone, in the high-pressure limit, so a small molecule at a reactor's pressure can be far slower, and a surface far faster. The rates aren't checked against measurements, and an error of 10 kJ/mol changes one 8-fold at 300 °C. The methods share their entropies, whose error can be tenfold too, and isn't in the spread.", "200 °C": {"log10_of_the_rate_per_s": {"ωB97M-V": 12.6, "PBE0-D3(BJ)": 13.0, "r²SCAN-D4": 13.0, "ωB97M(2)": 12.0, "CCSD(T)": 11.5}, "spread_across_methods_in_powers_of_ten": 1.5, "at the cap that kT/h sets": ["PBE0-D3(BJ)", "r²SCAN-D4"], "in_ωB97M-V": {"set_by": "the products' parting", "ΔH_kJ_per_mol": 69, "log10_of_the_prefactor_of_exp(−ΔH/RT)_per_s": 20.2}}, "300 °C": {"log10_of_the_rate_per_s": {"ωB97M-V": 13.1, "PBE0-D3(BJ)": 13.1, "r²SCAN-D4": 13.1, "ωB97M(2)": 13.1, "CCSD(T)": 12.9}, "spread_across_methods_in_powers_of_ten": 0.2, "at the cap that kT/h sets": ["ωB97M-V", "PBE0-D3(BJ)", "r²SCAN-D4", "ωB97M(2)"]}, "400 °C": "In every method it's at the cap that kT/h sets, 10^13.1 per s, so the energies don't limit it."}, "species": [{"species": "BMe3(NMe3)", "name": "trimethyl(trimethylamine)boron", "formula": "C6H18BN", "spin": "singlet", "starts_relaxed": {"by the learned potential": 40, "by DFT, until clearly higher": 1}, "in_PBE0-D3(BJ)": {"bonds_to_the_centre": [{"ligand": "Me", "count": 3, "distances_Å": {"B–C": 1.62}, "bond_order": 0.96, "relaxed_force_constant_N_per_m": 298, "ligand's_intrinsic_charge_e": -0.21}, {"ligand": "NMe3", "count": 1, "distances_Å": {"B–N": 1.724}, "bond_order": 0.63, "relaxed_force_constant_N_per_m": 111, "ligand's_intrinsic_charge_e": 0.44}], "angles_degrees": {"C–B–C": [112], "C–B–N": [107]}, "centre's_charge_e": {"intrinsic": 0.17, "Bader": 1.95}, "dipole_moment_D": 4.47, "highest_filled_level_eV": -7.29, "orbital_gap_eV": 6.91, "zero_point_energy_kJ_per_mol": 631.0, "entropy_at_298_K_J_per_mol_K": 406, "strongest_harmonic_infrared_bands_[cm⁻¹,km/mol]": [[1319, 99], [3010, 98], [3057, 98], [3072, 137], [3091, 132]], "atoms_Å": "B 0.000 0.000 0.000; C 1.617 -0.070 -0.071; H 2.118 0.902 -0.018; H 2.091 -0.724 0.671; H 1.885 -0.492 -1.044; C -0.588 1.147 -0.981; H -0.285 2.173 -0.738; H -0.192 0.957 -1.984; H -1.678 1.143 -1.085; C -0.671 -1.443 -0.304; H -0.209 -2.282 0.227; H -0.533 -1.652 -1.370; H -1.753 -1.503 -0.133; C 0.367 1.589 2.062; N -0.426 0.435 1.613; C -1.850 0.792 1.692; C -0.176 -0.685 2.532; H 1.416 1.309 2.110; H 0.028 1.913 3.050; H 0.250 2.404 1.351; H -2.130 0.979 2.732; H -2.031 1.684 1.099; H -2.447 -0.025 1.294; H 0.857 -1.008 2.432; H -0.364 -0.371 3.562; H -0.833 -1.512 2.278"}}, {"species": "BMe3", "name": "trimethylborane", "formula": "C3H9B", "spin": "singlet", "starts_relaxed": {"by the learned potential": 16, "by DFT, until clearly higher": 1}, "in_PBE0-D3(BJ)": {"bonds_to_the_centre": [{"ligand": "Me", "count": 3, "distances_Å": {"B–C": 1.568}, "bond_order": 1.03, "relaxed_force_constant_N_per_m": 368, "ligand's_intrinsic_charge_e": -0.14}], "angles_degrees": {"C–B–C": [120]}, "centre's_charge_e": {"intrinsic": 0.41, "Bader": 2.01}, "dipole_moment_D": 0.0, "highest_filled_level_eV": -8.5, "orbital_gap_eV": 8.29, "zero_point_energy_kJ_per_mol": 295.4, "entropy_at_298_K_J_per_mol_K": 322, "strongest_harmonic_infrared_bands_[cm⁻¹,km/mol]": [[985, 27], [1180, 108], [1324, 262], [3081, 29], [3124, 89]], "atoms_Å": "B 0.000 0.000 0.000; C 1.081 -0.205 -1.118; H 1.787 0.635 -1.079; H 0.628 -0.141 -2.113; H 1.655 -1.131 -1.052; C -0.105 -1.022 1.185; H 0.853 -1.059 1.718; H -0.892 -0.817 1.913; H -0.245 -2.036 0.796; C -0.974 1.227 -0.068; H -1.012 1.754 0.891; H -1.993 0.848 -0.220; H -0.764 1.949 -0.860"}}, {"species": "NMe3", "name": "trimethylamine", "formula": "C3H9N", "smiles": "CN(C)C", "spin": "singlet"}], "run_times": ["search over shapes, conformers and spins, with the learned potential OrbMol-v2, 3 runs (13 to 26 atoms): 18 to 74 s each on 4 vCPUs (AMD EPYC).", "PBE0-D3(BJ) relaxations and vibrations, in the DFT code (26 atoms): 151 s on 8 vCPUs (AMD EPYC).", "single points in four functionals, with PBE0's charges and bond orders, in the DFT code (26 atoms): 165 s on 8 vCPUs (AMD EPYC).", "PBE0-D3(BJ) relaxations and vibrations, in the DFT code, 2 runs (13 atoms): 19 to 20 s each on 4 vCPUs (AMD EPYC).", "single points in four functionals, with PBE0's charges and bond orders, in the DFT code, 2 runs (13 atoms): 40 to 42 s each on 4 vCPUs (AMD EPYC).", "CCSD(T) in a triple-zeta basis, and MP2 in a quadruple-zeta one, in the DFT code (26 atoms): 420 s on 32 vCPUs (AMD EPYC).", "CCSD(T) in a triple-zeta basis, and MP2 in a quadruple-zeta one, in the DFT code, 2 runs (13 atoms): 21 to 22 s each on 8 vCPUs (AMD EPYC).", "PBE0-D3(BJ) single points of the two unrelaxed fragments, in the DFT code (13 atoms): 8 s on 8 vCPUs (AMD EPYC)."]}